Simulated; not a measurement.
{"formula": "HfC", "space_group": "Fm-3m", "property": "the elastic constants, and the bulk, shear and Young's moduli", "method": {"name": "small strains, starting from the crystal as relaxed in PBEsol", "program": "our DFT code", "run_in": "PBEsol", "as_run": ["Our DFT code strained the relaxed crystal, in PBEsol."], "in_general": "The cell is strained slightly along each independent direction, its atoms are relaxed, and the elastic constants are read from the stresses, in the ground state's own method and magnetic order. The moduli are Hill's means for a dense polycrystal at 0 K. They say how a perfect crystal gives at first, and nothing of when it yields or breaks. Our DFT code, VASP or ABINIT gives the forces and stresses, and our own scripts fit the constants to them. Outside our DFT code they also relax the atoms, and they correct VASP's stress for its cutoff."}, "notes": ["Our DFT code strained the relaxed crystal, in PBEsol."], "structure": {"cell": {"a": 4.607}, "sites": [["Hf", "4a", 0, 0, 0], ["C", "4b", 0.5, 0.5, 0.5]], "relaxed_in": "PBEsol", "starting_structure": "a calculated one from the Materials Project"}, "values": {"bulk_modulus_in_GPa": 249, "shear_modulus_in_GPa": 191, "Young's_modulus_in_GPa": 456}, "notes_on_the_results": {"notes": ["Elastic constants in GPa (atoms relaxed under strains of about 2%): C₁₁ = 540, C₁₂ = 104, C₄₄ = 175.", "A polycrystal, by Hill's mean: bulk modulus 249 GPa, shear modulus 191 GPa, Young's modulus 456 GPa, Poisson's ratio 0.19."]}, "run_times": {"this_calculation": ["Our DFT code, PBEsol relaxation in a fixed cell for the elastic constants, 2 runs (2 atoms, 25×25×25 k-mesh, 1 step): 4 to 5 s each on 16 vCPUs (AMD EPYC)."]}}